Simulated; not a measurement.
{"formula": "Co3Si", "space_group": "P6_3/mmc", "property": "lattice thermal conductivity", "of": {"temperature_K": 300}, "method": {"name": "the phonons' Boltzmann equation with three-phonon, four-phonon and isotope scattering but none by electrons or spins, and wave-like tunnelling between branches, on forces from r²SCAN", "program": "The DFT code, phono3py 4.13 and FourPhonon 1.3, with our own scripts for the force constants", "known_error": "Our test against measurement left out runs that failed such a check."}, "notes": ["The supercells' electrons are smeared by 0.2 eV, which weakens any anomaly that comes from the Fermi surface.", "Wavevectors q are in the reciprocal axes of the conventional cell.", "The remaining notes are on the crystal's structure and ground state.", "A real form can lie above another if it is made at high pressure or temperature. DFT can also misrank two forms, as r²SCAN puts rutile above anatase, and hcp Co above bcc.", "r²SCAN puts the magnetic metals Cr, Fe and Co too low in energy beside many of their compounds, so one that has been made can seem unstable, most of all where that element is among its competing phases.", "r²SCAN can give a metal moments that are too large, or that the real one lacks, and can choose the wrong order."], "caution": "Some of these results are doubtful; see the notes after them.", "values": {"conductivity_W_per_m_K": null}, "structure": {"cell": {"a": 4.908, "c": 4.06}, "sites": [["Co", "6h", 0.8311, 0.6622, 0.25], ["Si", "2c", "1/3", "2/3", 0.25]], "relaxed_in": "r²SCAN", "starting_structure": "a calculated one from the Materials Project"}, "ground_state": {"method": "r²SCAN", "program": "dft", "energy_above_hull_meV_per_atom": 96, "magnetic_order": "ferromagnetic"}, "notes_on_the_results": {"notes": ["The conductivity isn't settled, since the fitted force constants miss the harmonic forces by 7.3%, where the limit is 5%. That is a failure of the fit, which in a magnet or a metal can come of the electrons changing their state as the atoms move.", "The fitted force constants miss the cubic forces by 26.1%, where the limit is 25%. That is a failure of the fit, which in a magnet or a metal can come of the electrons changing their state as the atoms move. The solution itself came to 6.18 W/(m K), as a mean over directions. That and the figures below may be far off, and count as no values. The force constants were fitted to the forces in 78 randomly displaced supercells, without the long-range forces of Born charges, which need a gap.", "By direction, the solution came to 5.84 W/(m K) in the plane of a and b, and 6.87 along c.", "The forces are those of the ferromagnetic state that was calculated, at 0 K. Heat that the spins carry is left out, and so is their scattering of phonons. That scattering would lower the lattice's part, above all where the spins are disordered. In r²SCAN the crystal has no gap, or one of under 0.1 eV. Heat that electrons carry, which is most of a good metal's, is left out, and so is their scattering of phonons. In our test, InAs, InSb and black phosphorus, whose calculated gaps are under 0.1 eV, came within 13% of their measured conductivities. Cu, TiC and θ-TaN came within 15% of the lattice's part in published calculations that have that scattering, but W was 4 times as high. Al was about 2 to 3.5 times as high as published even without it. TiN, HfN, TaC and NbC, which were checked for their high values, were 4 to 9 times as high as published lattice parts.", "The heat capacity is 3.55 MJ/(m³ K). In displacements as large as classical thermal motion's, the cubic forces are 18% of the harmonic ones. The strongest bonds set that figure, which says little of a loosely held atom. Over all the modes, most of which carry little heat, the phonons' widths are on average 2.8% of their frequencies. Four-phonon collisions make 10% of the scattering of those that carry the heat.", "Half of the heat is carried by phonons below 103 cm⁻¹, and nine tenths below 228, in a spectrum that reaches 363. Half is carried by free paths of over 6.5 nm, in modes that hold 4.1% of the heat capacity. Half is carried by phonons that are faster than 2.6 km/s, and half by those that live longer than 2.3 ps. These medians follow whichever modes still carry the heat, so more scattering can raise them.", "By frequency, in steps of 50 cm⁻¹ from zero, the shares of the heat are 20, 28, 18, 16, 12 and 4%, with 2% above 300. By branch, counted from the lowest at each wavevector, the first 6 carry 15, 22, 12, 11, 5 and 3%, and the other 18 together 32%.", "These are the 8 modes with the largest shares of the heat on this mesh of 1,573 wavevectors, each with its number of equivalent wavevectors, its frequency, speed and lifetime, and their joint share: branch 2 at q = (1/11, 0, 1/13), ×12, 35 cm⁻¹, 3.7 km/s, 26 ps, 3.5%; branch 3 at q = (1/11, 0, 0), ×6, 47 cm⁻¹, 6.5 km/s, 13 ps, 3.3%; branch 3 at q = (1/11, 0, 1/13), ×12, 54 cm⁻¹, 5.6 km/s, 7.1 ps, 2.2%; branch 3 at q = (0, 0, 1/13), ×2, 40 cm⁻¹, 6.1 km/s, 21 ps, 1.5%; branch 2 at q = (1/11, 1/11, 1/13), ×12, 43 cm⁻¹, 3.8 km/s, 12 ps, 1.4%; branch 4 at q = (1/11, 0, 2/13), ×12, 82 cm⁻¹, 5.3 km/s, 6.0 ps, 1.4%; branch 4 at q = (2/11, 0, 1/13), ×12, 94 cm⁻¹, 5.7 km/s, 5.2 ps, 1.3%; branch 2 at q = (1/11, 0, 0), ×6, 20 cm⁻¹, 2.7 km/s, 29 ps, 1.3%. The modes nearest Γ also stand for the longer waves that the mesh misses, so their shares, and those of the lowest frequencies, depend on the mesh.", "It would be 13% higher without four-phonon scattering, the same with one isotope of each element, and 3% lower by relaxation times, which treat every collision as resisting the flow. Tunnelling between modes gives 7% of it, or 0.45 W/(m K), which is left out of the shares of the heat above. Tunnelling isn't calculated again for any figure in grains, with one isotope or without four-phonon scattering. Our own correction for the longest sound waves, which phono3py's mesh samples poorly, gives 6% of the conductivity. In grains of 100 nm, whose walls scatter every phonon, it is 5.33 W/(m K), or 86% as much.", "Its harmonic spectrum, by frozen waves, isn't settled, since shifts of the atoms by about 0.003 Å changed the energy or the moments by more than harmonic forces allow. So its stability isn't known, and the same may have spoilt the numbers here.", "The remaining notes are on the crystal's structure and ground state.", "The crystal lies 96 meV per atom above another structure of this formula, one built by analogy with a form of Fe₃Si, in space group Fm-3m."]}, "run_times": {"this_property": ["Drawing of randomly displaced supercells: 1 s on 4 vCPUs (AMD EPYC).", "r²SCAN single point, 82 runs (spin-polarised): from 32 s (24 atoms, 60 k-points) to 8.9 min (40 atoms, 112 k-points) on 16 vCPUs, summing to 2.5 h.", "phono3py and FourPhonon, phonon Boltzmann transport with three-phonon scattering and randomly sampled four-phonon processes, after a fit of force constants to given forces (8 atoms, 1,573 three-phonon q-points): 3.0 min on 16 vCPUs (Intel Xeon).", "Together these used 41 vCPU-hours."]}}